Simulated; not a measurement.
{"formula": "Cs2Zn3RhF12", "space_group": "R-3m", "property": "magnetic ground state among collinear orders", "method": {"name": "r²SCAN", "program": "dft", "known_error": "On oxides and halides that come out as metals without a U in our tests, it told rightly whether a magnet has a net moment or is an antiferromagnet in 25 of 44, and gave moments to 32 of 38 that have no magnetic order. Its competing phases and elements may have used any of our builds. Put on one zero, their energies agreed within 0.13 meV per atom in nine of ten, but about one magnetic run in fifty ended in another state."}, "notes": ["The moments are spins alone, and a site's is that within a sphere whose radius is about 0.4 of its atom's shortest bond. That holds only a third to three quarters of a 4d or 5d ion's spin.", "A label such as F1 counts that element's sites, in the structure's order.", "Without a U, r²SCAN can turn an insulating oxide or halide with moments into a metal.", "r²SCAN can give a metal moments that are too large, or that the real one lacks, and can choose the wrong order."], "caution": "Some of these results are doubtful; see the notes after them.", "values": {"magnetic_order": "ferromagnetic", "kind_of_order_is_decided_in_this_method": false, "net_moment_μB_per_formula_unit": 0.92, "magnetisation_T": 0.037, "site_moments_μB": {"Rh": 0.51, "F1": [0.05, 0.0]}, "spin_polarisation_at_fermi_level_percent": -67, "list_of_orders_from_another_structure_or_filling": [{"order": "parallel spins", "energy_meV_per_magnetic_atom": 0}, {"order": "spins opposed in 2/3 of the Rh–Rh pairs at 7.30 Å and none at 7.52 Å", "energy_meV_per_magnetic_atom": 0.4}, {"order": "spins opposed in 2/3 of the Rh–Rh pairs at 7.30 Å and half at 7.52 Å", "energy_meV_per_magnetic_atom": 1.1}, {"order": "spins opposed in 2/3 of the Rh–Rh pairs at 7.30 Å and all at 7.52 Å", "energy_meV_per_magnetic_atom": 1.7}]}, "structure": {"cell": {"a": 7.298, "c": 18.735}, "sites": [["Cs", "6c", 0, 0, 0.3883], ["Zn", "9d", 0.5, 0, 0.5], ["Rh", "3a", 0, 0, 0], ["F", "18h", 0.1277, 0.8723, 0.944], ["F", "18h", 0.1303, 0.8697, 0.1886]], "relaxed_in": "r²SCAN", "starting_structure": "a calculated one from the Alexandria database"}, "ground_state": {"method": "r²SCAN", "program": "dft", "energy_above_hull_meV_per_atom": 29}, "notes_on_the_results": {"notes": ["By their coarse meshes of k-points, the list's energies can be several meV off.", "The runs in the list of orders had another structure, spin state or filling of the orbitals than the ground state, so their energies don't measure the coupling of its spins.", "The polarisation is averaged over about 0.1 eV, and is negative since it favours the minority spin.", "The magnetic order is undecided, since the lowest states are too close to rank with confidence. One of them has opposed spins and no net moment, and the values are for another. The spins lie 7.3 Å or more apart and hardly couple, so they would be paramagnetic at all but the lowest temperatures.", "This is the lowest state found from 12 collinear starts. The list's distances and energies, per Rh, are from rougher runs with fewer k-points, on one structure close to the final one. With the two compared states relaxed and with the full k-points, the best other state (spins opposed in 2/3 of the pairs at 7.30 Å and half at 7.52 Å) lies 0.3 meV per Rh higher. The list leaves out further states, from +1.9 up.", "Parallel spins gain 50 meV per Rh on leaving the crystal's symmetry, under which the electrons share a degenerate level's orbitals equally. That comes from filling some of those orbitals rather than others, together with the distortion, and mostly from the filling if the atoms hardly move.", "A distortion to a lower symmetry strains the crystal by up to 0.3% and shifts atoms by up to 0.04 Å, which is averaged out in the structure that is given. Before that averaging, Rh has 6 F (4 at 1.91 and 2 at 1.95 Å).", "The ground state's Fermi level lies about 0.1 eV below a gap of about 2.3 eV, with 1 hole between them for every 18 atoms. It isn't a half-metal: the majority spin has a gap of 2.34 eV, but the Fermi level lies 0.06 eV below it.", "The ground state leaves out spin–orbit coupling, which is strong on Rh, and can change or remove the moments, and with them the order and any gap."]}}